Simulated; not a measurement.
{"formula": "Cu2CdSiTe2S2", "space_group": "C2", "property": "surface energy and band edges", "of": {"face": "(0 0 1)", "termination": "half a plane of Cd, with Te at 0.71 Å beneath it as cut"}, "method": {"name": "r²SCAN on a slab, with HSE06 for the band edges that are marked so", "program": "dft", "known_error": "In our tests on ten faces, ionisation energies were on average 0.4 eV off in HSE06 and 0.8 in r²SCAN, and up to 1.1 and 1.7 too low (MgO), and seven faces' affinities 0.3 and 0.4 eV off on average, and up to 0.9 and 1.2; the surface energy is untested."}, "notes": ["The band edges are the crystal's own, and leave out the face's states in the gap.", "The cut leaves half of one plane on each side, and a face that ends in a whole plane can have very different values.", "The cut breaks 5.6 Cu–Te (2.61 Å), 2.8 Cd–S (2.59 Å) and 2.8 Cd–Te (2.81 Å) bonds per nm², for the two new faces together.", "The slab is bare and stoichiometric. A learned potential (PET-OMat) chose its cut and starting positions, from which r²SCAN relaxed it, with its middle held. A reconstruction may have been missed.", "The values leave out spin–orbit coupling.", "The remaining notes are on the crystal's structure and ground state.", "r²SCAN puts Cu's and Ag's filled d levels too high, so such a compound's gap is typically 0.6 to 1.1 eV too narrow, and can close."], "caution": "Some of these results are doubtful; see the notes after them.", "structure": {"cell": {"a": 12.281, "b": 5.805, "c": 5.792, "beta": 115.89}, "sites": [["Cu", "4c", 0.25, 0, 0.3014], ["Cd", "2a", 0, 0.4802, 0], ["Si", "2b", 0, 0.0436, 0.5], ["Te", "4c", 0.1387, 0.7884, 0.8628], ["S", "4c", 0.126, 0.2372, 0.4034]], "relaxed_in": "r²SCAN", "starting_structure": "a calculated one from the Open Quantum Materials Database", "slab": {"atoms": 64, "thickness_A": 20.8, "surface_cell": {"a": 5.8, "b": 12.28, "gamma": 90.0}}}, "values": {"surface_energy_J_per_m2": 0.38, "ionisation_energy_eV": 4.7, "electron_affinity_eV": 3.71, "ionisation_energy_hse06_eV": 5.15, "electron_affinity_hse06_eV": 3.53, "gap_at_face_eV": 0.83, "empty_surface_states_below_conduction_bottom_eV": 0.15, "tensile_surface_stress_averaged_over_directions_N_per_m": 1.2, "outer_atoms_move_out_from_slab_middle_A": {"Cd": -0.98}}, "ground_state": {"method": "r²SCAN", "program": "dft", "energy_above_hull_meV_per_atom": 58, "magnetic_order": "none"}, "notes_on_the_results": {"notes": ["Relaxing moves Cd atoms by up to 1.6 Å, so the values are of a face that has rearranged, and may no longer end as it was cut."]}, "run_times": {"this_property": ["The learned potential PET-OMat, first guess at the structure, which DFT may not use (8 atoms): 11 s on 4 vCPUs (Intel Xeon).", "The learned potential PET-OMat, screening and relaxations of candidate slabs, 3 runs (at most 128 atoms): from 83 s (1 face) to 4.1 min (15 faces) on 16 vCPUs (AMD EPYC), summing to 7.4 min.", "r²SCAN relaxation in a fixed cell, 8 runs (cell with vacuum): from 25 s (24 atoms, 16 k-points, 6 steps) to 2.6 min (64 atoms, 12 k-points, 8 steps) on 16 vCPUs (AMD EPYC), summing to 10 min.", "r²SCAN single point, 3 runs: from 27 s (24 atoms, 9 k-points, cell with vacuum) to 54 s (24 atoms, 25 k-points, cell with vacuum) on 4 vCPUs, summing to 1.9 min.", "r²SCAN single point, 19 runs: from 14 s (16 atoms, 105 k-points) to 4.5 min (64 atoms, 50 k-points, cell with vacuum) on 16 vCPUs, summing to 24 min.", "r²SCAN single point with band energies, 4 runs (cell with vacuum): from 54 s (32 atoms, 25 k-points, bands at 28 k-points) to 3.0 min (64 atoms, 15 k-points, bands at 22 k-points) on 16 vCPUs (AMD EPYC), summing to 9.5 min.", "r²SCAN single point with band energies, 2 runs (8 atoms, bands at 1 k-point): 10 s (75 k-points) and 17 s (5×5×5 k-mesh) on 4 vCPUs (AMD EPYC).", "HSE06 single point with band energies (8 atoms, 75 k-points, bands at 2 k-points): 38 s on 16 vCPUs (AMD EPYC).", "HSE06 single point, 4 runs (cell with vacuum): from 51 s (24 atoms, 9 k-points) to 3.7 min (48 atoms, 6 k-points) on 16 vCPUs (AMD EPYC), summing to 11 min.", "Together these used 17 vCPU-hours.", "These runs were for 4 cuts of its faces together."]}}